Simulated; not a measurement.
{"formula": "Y2CClF", "space_group": "P3m1", "property": "electric field gradients and quadrupole couplings", "method": {"name": "r²SCAN+rVV10", "program": "dft", "known_error": "In our tests on 74 crystals, 83 quadrupole couplings of various elements lay typically 10% from the measured ones, and within 25% four times in five, though small ones can be far off."}, "notes": ["The gradients are for atoms at rest. Vzz is the tensor's principal value of largest size. A coupling is the size of eQVzz/h, for the isotope's tabulated quadrupole moment Q (Stone, IAEA, INDC(NDS)-0833, 2021). A site's number counts its element's sites in the structure's order.", "The remaining notes are on the crystal's structure and ground state.", "The gap in r²SCAN+rVV10 is typically 20 to 30% too narrow, by our tests."], "caution": "The crystal's structure or ground state is in some doubt; see the notes after the results.", "values": {"sites": {"Y1": {"Vzz_1e21_V_per_m2": 6.41, "asymmetry": 0.0}, "Y2": {"Vzz_1e21_V_per_m2": 3.07, "asymmetry": 0.0}, "C": {"Vzz_1e21_V_per_m2": 0.16, "asymmetry": 0.0}, "Cl": {"Vzz_1e21_V_per_m2": 3.18, "asymmetry": 0.0, "Vzz_axis": "along c", "isotope": "35Cl", "quadrupole_coupling_size_MHz": 6.29, "highest_NQR_line_MHz": 3.14}, "F": {"Vzz_1e21_V_per_m2": -3.09, "asymmetry": 0.0}}}, "structure": {"cell": {"a": 3.663, "c": 7.713}, "sites": [["Y", "1a", 0, 0, 0], ["Y", "1b", "1/3", "2/3", 0.3498], ["C", "1c", "2/3", "1/3", 0.1866], ["Cl", "1a", 0, 0, 0.5895], ["F", "1b", "1/3", "2/3", 0.8816]], "relaxed_in": "r²SCAN+rVV10", "starting_structure": "a calculated one from the Open Quantum Materials Database"}, "ground_state": {"method": "r²SCAN+rVV10", "program": "dft", "energy_above_hull_meV_per_atom": 18, "magnetic_order": "none"}, "notes_on_the_results": {"notes": ["By Löwdin's projections, Cl's p orbital along the axis of Vzz holds 1.79 electrons, and the two across it 1.83 each on average. These counts move charge from anions to cations, so they compare only between sites with like neighbours, and to about 0.03 electron. In our tests an imbalance of under 0.2 electron followed the gradient poorly.", "The remaining notes are on the crystal's structure and ground state.", "The crystal's strongest bonds, judged by their lengths, formed layers before its relaxation, and now form a three-dimensional network."]}, "run_times": {"this_property": ["r²SCAN+rVV10 single point with electric field gradients (5 atoms, 500 k-points): 11 s on 4 vCPUs (Intel Xeon).", "r²SCAN+rVV10 single point (5 atoms, 500 k-points): 12 s on 4 vCPUs (Intel Xeon).", "Together these used 92 vCPU-seconds."]}}